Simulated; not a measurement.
{"formula": "Ba2MnS3", "space_group": "Pnma", "property": "lattice thermal conductivity", "of": {"temperature_K": 600}, "method": {"name": "the phonons' Boltzmann equation with three-phonon, four-phonon and isotope scattering but none by spins, and wave-like tunnelling between branches, on forces from r²SCAN+rVV10", "program": "The DFT code, phono3py 4.13 and FourPhonon 1.3, with our own scripts for the force constants", "known_error": "In our test of r²SCAN near 300 K on 44 crystals that are bonded in three dimensions, it lay typically 13% above single crystals' measured values and 50% above polycrystals', and one in ten was off by a factor of 2. None of those was a metal or a magnet, or held hydrogen."}, "notes": ["The conductivity is a mean over directions, for the perfect lattice as it is at 0 K, whether or not that survives to this temperature.", "The force constants were fitted to the forces in 30 randomly displaced supercells, with Born charges found by perturbation theory with PBEsol+U, on the crystal as relaxed in that, with a U of 3.9 eV on Mn.", "The strongest bonds set the cubic forces' share, which says little of a loosely held atom.", "The carriers' medians are weighted by the heat that each mode carries, and that of the free path needn't be the product of the other two. These medians follow whichever modes still carry the heat, so more scattering can raise them.", "Branches are counted from the lowest at each wavevector.", "The phonons' mesh has 273 wavevectors, and a listed mode's share of the heat is that of all its equivalent wavevectors together. The modes nearest Γ also stand for the longer waves that the mesh misses, so their shares, and those of the lowest frequencies, depend on the mesh.", "Tunnelling between branches is in the conductivity, and is left out of the shares of the heat and of the medians.", "The grains' walls are taken to scatter every phonon. The values by axis within one grain have the bulk crystal's tunnelling.", "An element's sites are numbered in the order in which the structure lists them.", "The heat capacity and the diffusivity too are the vibrations' alone.", "Wavevectors q are in the reciprocal axes of the conventional cell.", "The remaining notes are on the crystal's structure and ground state.", "Without a U, the gap in r²SCAN+rVV10 of a compound with moments on an open d shell can be several times too narrow.", "r²SCAN+rVV10 can choose the wrong magnetic order, or give one to a crystal that really has none."], "structure": {"cell": {"a": 8.795, "b": 4.295, "c": 17.057}, "sites": [["Ba", "4c", 0.0814, 0.25, 0.2131], ["Ba", "4c", 0.2417, 0.25, 0.9557], ["Mn", "4c", 0.1267, 0.25, 0.6326], ["S", "4c", -0.0053, 0.25, 0.3989], ["S", "4c", 0.1808, 0.25, 0.7709], ["S", "4c", 0.372, 0.25, 0.5723]], "relaxed_in": "r²SCAN+rVV10", "starting_structure": "a measured one from the Crystallography Open Database"}, "values": {"conductivity_W_per_m_K": 1.3, "conductivity_by_axis_W_per_m_K": {"a": 1.1, "b": 1.6, "c": 1.0}, "isotopically_pure_conductivity_W_per_m_K": 1.3, "conductivity_in_100_nm_grains_W_per_m_K": 1.0, "conductivity_by_axis_within_one_100_nm_grain_W_per_m_K": {"a": 0.9, "b": 1.4, "c": 0.76}, "frequency_below_which_heat_is_carried_in_100_nm_grains_cm-1": {"50%": 45, "90%": 112}, "percent_of_heat_by_the_lowest_three_branches_in_100_nm_grains": 51, "lattice_thermal_diffusivity_mm2_per_s": 0.83, "isochoric_heat_capacity_MJ_per_m3_K": 1.52, "heat_carriers": {"median_free_path_nm": 20, "median_speed_km_per_s": 2.2, "median_lifetime_ps": 7.5, "percent_of_heat_capacity_that_carries_half_the_heat": 0.74}, "frequency_below_which_heat_is_carried_cm-1": {"50%": 38, "90%": 99}, "percent_of_heat_by_frequency_cm-1": {"0 to 20": 13, "20 to 40": 39, "40 to 60": 22, "60 to 80": 11, "80 to 100": 5, "100 to 120": 3, "120 to 140": 3, "over 140": 4}, "percent_of_heat_by_branch": {"1": 23, "2": 18, "3": 16, "4": 5, "5": 12, "6": 3, "7 to 72": 23}, "modes_that_carry_the_most_heat": [{"branch": 3, "at": "q = (0, 1/13, 0)", "equivalent_wavevectors": 2, "frequency_cm-1": 26, "speed_km_per_s": 4.3, "lifetime_ps": 22, "percent_of_heat": 3.2}, {"branch": 5, "at": "q = (1/7, 0, 1/3)", "equivalent_wavevectors": 4, "frequency_cm-1": 36, "speed_km_per_s": 4.0, "lifetime_ps": 13, "percent_of_heat": 3.1}, {"branch": 5, "at": "q = (0, 1/13, 1/3)", "equivalent_wavevectors": 4, "frequency_cm-1": 38, "speed_km_per_s": 4.1, "lifetime_ps": 11, "percent_of_heat": 2.8}, {"branch": 3, "at": "q = (1/7, 0, 0)", "equivalent_wavevectors": 2, "frequency_cm-1": 22, "speed_km_per_s": 4.0, "lifetime_ps": 25, "percent_of_heat": 2.8}, {"branch": 5, "at": "q = (1/7, 1/13, 1/3)", "equivalent_wavevectors": 8, "frequency_cm-1": 45, "speed_km_per_s": 3.9, "lifetime_ps": 6.8, "percent_of_heat": 2.6}, {"branch": 3, "at": "q = (0, 0, 1/3)", "equivalent_wavevectors": 2, "frequency_cm-1": 28, "speed_km_per_s": 4.2, "lifetime_ps": 15, "percent_of_heat": 2.6}, {"branch": 1, "at": "q = (1/7, 1/13, 1/3)", "equivalent_wavevectors": 8, "frequency_cm-1": 24, "speed_km_per_s": 2.3, "lifetime_ps": 18, "percent_of_heat": 2.5}, {"branch": 2, "at": "q = (0, 0, 1/3)", "equivalent_wavevectors": 2, "frequency_cm-1": 17, "speed_km_per_s": 2.5, "lifetime_ps": 41, "percent_of_heat": 2.4}], "heat_capacity_weighted_anharmonic_linewidth_percent_of_frequency": 3.6, "cubic_forces_at_classical_thermal_displacements_percent_of_harmonic": 29, "four_phonon_percent_of_heat_carrying_phonons_scattering": 9, "tunnelling_percent_of_conductivity": 14}, "ground_state": {"method": "r²SCAN+rVV10", "program": "dft", "energy_above_hull_meV_per_atom": 0, "magnetic_order": "antiferromagnetic"}, "notes_on_the_results": {"notes": ["The forces are those of the antiferromagnetic state that was calculated, at 0 K. Its spins then have less symmetry than the crystal, so the fit averages the force constants over their domains, and misses the harmonic forces by 0.3%. Heat that the spins carry is left out, and so is their scattering of phonons. That scattering would lower the lattice's part, above all where the spins are disordered. In our test at 300 K, MnF₂, MnO and MnTe, and NiO and Fe₂O₃ with a U, came out at 0.7 to 1.4 times their measured conductivities, but Cr₂O₃ at 3.4 times.", "The conductivity would be 9% higher without four-phonon scattering, and 1% lower in the relaxation-time approximation.", "Our own correction for the longest sound waves, which phono3py's mesh samples poorly, gives 13% of the conductivity.", "Tunnelling isn't calculated again for the mean values without four-phonon scattering, with one isotope of each element and in grains, but is held at 0.17 W/(m K).", "By the fitted force constants, the lowest optical mode at Γ is 41 cm⁻¹, moving the atoms mostly along a, with 75% of its kinetic energy on Ba (62% on Ba1 and 12% on Ba2) and 17% on S (13% on S2); and the lowest mode of the waves that double the cell, at q = (0, 0, 1/2), is 24 cm⁻¹, moving the atoms mostly along b, with 66% of its kinetic energy on Ba (34% on Ba2 and 32% on Ba1), 22% on S and 12% on Mn. Under 40 cm⁻¹ the fit can be off by tens of cm⁻¹, and can hide a weak instability.", "A separate calculation of its harmonic spectrum, by frozen waves, found no imaginary mode at its own wavevectors."]}, "run_times": {"this_property": ["Drawing of randomly displaced supercells: 3 s on 4 vCPUs (Intel Xeon).", "r²SCAN+rVV10 single point, 32 runs (spin-polarised): from 55 s (144 atoms, 2 k-points) to 4.5 min (144 atoms, 2×2×2 k-mesh) on 16 vCPUs (AMD EPYC), summing to 61 min.", "r²SCAN+rVV10 single point, 2 runs (240 atoms, 2×2×2 k-mesh, spin-polarised): 4.6 to 4.7 min each on 32 vCPUs (AMD EPYC).", "PBEsol+U single point, 2 runs (48 atoms, spin-polarised): 15 s (8 k-points) and 28 s (36 k-points) on 16 vCPUs (AMD EPYC).", "PBEsol+U relaxation (48 atoms, 8 k-points, spin-polarised, 5 steps): 25 s on 16 vCPUs (AMD EPYC).", "PBEsol+U single point with band energies, 2 runs (48 atoms, 36 k-points, spin-polarised): 34 s (bands at 5 k-points) and 86 s (bands at 34 k-points) on 16 vCPUs (AMD EPYC).", "PBEsol+U DFPT permittivity and Born charges with their ground state (48 atoms, 18 k-points, 6×6×6 k-mesh for the field's response in a reduced basis, spin-polarised): 30 min on 32 vCPUs (Intel Xeon).", "phono3py and FourPhonon, phonon Boltzmann transport with three-phonon scattering and randomly sampled four-phonon processes, after a fit of force constants to given forces (24 atoms, 273 three-phonon q-points): 4.8 min on 16 vCPUs (AMD EPYC).", "Together these used 39 vCPU-hours."]}}